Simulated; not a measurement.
{"formula": "C8H18Cl3FeN2O6", "space_group": "C2", "property": "orbital make-up of the electronic states", "method": {"name": "r²SCAN+U+rVV10 (U = 2.5 eV on Fe), with Löwdin's projections of the states", "program": "our DFT code", "known_error": "In our tests on eleven compounds of Cr to Ni, VASP's U, which acts on other orbitals than our DFT code's, gave the d states 1 to 9 points more of the valence edge, in one made the lowest empty state another band's, and moved the d states' centre up by up to 0.4 eV and the anion's p down by up to 0.6 in the five where those were compared, while another choice of orbitals often changes a share by 10 to 60% of itself."}, "notes": ["Our DFT code projects the states on free atoms' orbitals, made orthogonal by Löwdin's method, and our own script averages over energy, so counts and shares are approximate.", "A shell's centre is the mean energy of the middle 80% of its filled states, over all its element's atoms, and its marks are the means around their 10% and 90% points. Its count includes its share of the bonds, so a formally empty shell has one too.", "Energies are from the valence-band top, and states are counted down to −12 eV. A shell may have gaps between its marks, so its centre is a mean and needn't be a level. Weight in a distant band can pull a mark far out, and the centre too.", "The U lowers the filled states of the shell that it acts on and raises the empty ones, so these figures depend on its size.", "The shares of the highest filled and the lowest empty state are means over any states that are degenerate with them. Those within 0.3 eV can differ, since a flatter band nearby can outweigh that state.", "The rest of the states lies in shells that aren't named, such as most elements' outer s, or in no orbital, as between the atoms. Most metals' empty p shells aren't projected on, so their neighbours' counts and shares take in part of that weight.", "The remaining notes are on the crystal's structure and ground state.", "In our tests on oxides, the gap in r²SCAN with a U missed measured ones by 0.5 eV on average, and was about as often too wide as too narrow.", "r²SCAN+U+rVV10 can choose the wrong magnetic order, or give one to a crystal that really has none."], "caution": "Some of these results are doubtful; see the notes after them.", "structure": {"cell": {"a": 9.712, "b": 9.424, "c": 8.297, "beta": 108.91}, "sites": [["N", "4c", 0.1266, -0.0004, 0.6012], ["H", "4c", 0.0219, -0.0111, 0.7868], ["H", "4c", 0.0752, 0.1617, 0.7445], ["H", "4c", 0.0789, 0.5454, 0.7281], ["H", "4c", 0.1076, 0.7859, 0.6617], ["H", "4c", 0.1442, 0.816, 0.4671], ["H", "4c", 0.137, 0.1965, 0.4885], ["H", "4c", 0.2106, 0.0502, 0.4051], ["H", "4c", 0.2113, 0.6391, 0.8537], ["H", "4c", 0.2312, 0.9959, 0.6892], ["Fe", "2a", 0, 0.6261, 0], ["C", "4c", 0.0269, 0.0623, 0.6874], ["C", "4c", 0.0725, 0.3325, 0.0758], ["C", "4c", 0.0816, 0.8507, 0.5477], ["C", "4c", 0.1218, 0.086, 0.4482], ["O", "4c", 0.1116, 0.6044, 0.8329], ["O", "4c", 0.1183, 0.4563, 0.1322], ["O", "4c", 0.1313, 0.2192, 0.1314], ["Cl", "2b", 0, 0.4479, 0.5], ["Cl", "4c", 0.1705, 0.7857, 0.1583]], "relaxed_in": "r²SCAN+U+rVV10 (U = 2.5 eV on Fe)", "starting_structure": "a measured one from the Crystallography Open Database"}, "values": {"filled_shells": {"N 2p": {"electrons_per_atom": 3.3, "centre_eV": -7.13, "lower_mark_eV": -11.5, "upper_mark_eV": -3.2}, "H 1s": {"electrons_per_atom": 0.6, "centre_eV": -5.76, "lower_mark_eV": -9.8, "upper_mark_eV": -2.8}, "Fe 3d": {"electrons_per_atom": 5.7, "centre_eV": -5.8, "lower_mark_eV": -7.6, "upper_mark_eV": -1.9}, "C 2p": {"electrons_per_atom": 2.6, "centre_eV": -5.26, "lower_mark_eV": -9.0, "upper_mark_eV": -2.7}, "O 2p": {"electrons_per_atom": 4.8, "centre_eV": -3.77, "lower_mark_eV": -7.9, "upper_mark_eV": -0.7}, "Cl 3p": {"electrons_per_atom": 5.6, "centre_eV": -0.94, "lower_mark_eV": -2.5, "upper_mark_eV": -0.3}}, "shares_within_0.3_eV_of_the_valence_band_top_percent": {"O 2p": 52, "Cl 3p": 35, "C 2p": 5, "Fe 3d": 3, "N 2p": 1, "H 1s": 1, "the rest": 4}, "shares_within_0.3_eV_of_the_conduction_band_bottom_percent": {"Fe 3d": 89, "Cl 3p": 5, "O 2p": 3, "C 2p": 1, "the rest": 1}, "shares_of_the_highest_filled_state_percent": {"Cl 3p": 56, "O 2p": 35, "Fe 3d": 7, "C 2p": 1, "the rest": 1}, "shares_of_the_lowest_empty_state_percent": {"Fe 3d": 91, "Cl 3p": 4, "O 2p": 2, "H 1s": 1, "the rest": 1}, "other_spins_edge_below_the_valence_band_top_eV": 0.17, "other_spins_edge_above_the_conduction_band_bottom_eV": 1.38, "top_and_bottom_have_opposite_spins": true}, "ground_state": {"method": "r²SCAN+U+rVV10", "program": "our DFT code", "energy_above_hull_meV_per_atom": 156, "magnetic_order": "ferromagnetic", "kind_of_order_is_decided_in_this_method": false}, "notes_on_the_results": {"notes": ["What a shell has below the lowest energy that is counted, as in the 2s bands of N, O and F, is left out, so its count can be short. That limit may run through a band here, so the marks and centres of N 2p may depend on it.", "The remaining notes are on the crystal's structure and ground state.", "Its volume ends 5% smaller than in the measured structure from which it began. The calculation leaves out thermal and zero-point expansion.", "The magnetic order is undecided, since the lowest states are too close to rank with confidence."]}, "run_times": {"this_property": ["Our DFT code, r²SCAN+U+rVV10 single point with density of states (38 atoms, 4×4×4 k-mesh, 567-point k-mesh for the density of states, spin-polarised): 2.5 min on 16 vCPUs (AMD EPYC)."]}}